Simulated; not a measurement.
{"formula": "La3SiN4F", "space_group": "Pnma", "property": "surface energy and band edges", "of": {"face": "(1 0 0)", "termination": "NF, with 2 La at 0.62 Å beneath it as cut"}, "method": {"name": "r²SCAN on a slab, with HSE06 for the band edges that are marked so", "program": "dft", "known_error": "In our tests on ten faces, ionisation energies were on average 0.4 eV off in HSE06 and 0.8 in r²SCAN, and up to 1.1 and 1.7 too low (MgO), and seven faces' affinities 0.3 and 0.4 eV off on average, and up to 0.9 and 1.2; the surface energy is untested."}, "notes": ["The band edges are the crystal's own, and leave out the face's states in the gap.", "The cut breaks 15.0 La–N (2.67 to 2.88 Å), 11.2 La–F (2.74 to 2.95 Å) and 3.7 Si–N (1.75 Å) bonds per nm², for the two new faces together.", "The slab is bare and stoichiometric. A learned potential (PET-OMat) chose its cut and starting positions, from which r²SCAN relaxed it, with its middle held. A reconstruction may have been missed.", "The remaining notes are on the crystal's structure and ground state.", "The gap in r²SCAN is typically 20 to 30% too narrow, by our tests."], "structure": {"cell": {"a": 9.936, "b": 7.739, "c": 6.9}, "sites": [["La", "4c", 0.0335, 0.25, 0.0861], ["La", "8d", 0.1624, 0.0253, 0.5995], ["Si", "4c", 0.3935, 0.25, 0.809], ["N", "4c", 0.2232, 0.25, 0.8731], ["N", "4c", 0.4925, 0.25, 0.0199], ["N", "8d", 0.0777, 0.5568, 0.1906], ["F", "4c", 0.2736, 0.25, 0.3378]], "relaxed_in": "r²SCAN", "starting_structure": "a calculated one from the Materials Project", "slab": {"atoms": 108, "thickness_A": 29.8, "surface_cell": {"a": 6.9, "b": 7.74, "gamma": 90.0}}}, "values": {"surface_energy_J_per_m2": 1.45, "ionisation_energy_eV": 4.1, "electron_affinity_eV": 1.74, "ionisation_energy_hse06_eV": 4.49, "electron_affinity_hse06_eV": 1.46, "gap_at_face_eV": 2.2, "empty_surface_states_below_conduction_bottom_eV": 0.17, "tensile_surface_stress_averaged_over_directions_N_per_m": -0.5, "outer_atoms_move_out_from_slab_middle_A": {"N": -0.14, "F": -0.12}}, "ground_state": {"method": "r²SCAN", "program": "dft", "energy_above_hull_meV_per_atom": 0, "magnetic_order": "none"}, "run_times": {"this_property": ["The learned potential PET-OMat, first guess at the structure, which DFT may not use (36 atoms): 10 s on 4 vCPUs (AMD EPYC).", "The learned potential PET-OMat, screening and relaxations of candidate slabs, 4 runs: from 60 s (at most 128 atoms, 1 face) to 9.0 min (at most 128 atoms, 11 faces) on 16 vCPUs, summing to 15 min.", "r²SCAN relaxation in a fixed cell, 6 runs (cell with vacuum): from 35 s (72 atoms, 4 k-points, 6 steps) to 1.7 min (108 atoms, 9 k-points, 7 steps) on 16 vCPUs (Intel Xeon), summing to 6.3 min.", "r²SCAN single point, 8 runs (cell with vacuum): from 11 s (72 atoms, 9 k-points) to 59 s (72 atoms, 4 k-points) on 16 vCPUs, summing to 5.7 min.", "r²SCAN single point, 4 runs: from 18 s (36 atoms, 36 k-points) to 59 s (72 atoms, 4 k-points, cell with vacuum) on 4 vCPUs (Intel Xeon), summing to 2.0 min.", "r²SCAN single point with band energies, 3 runs (108 atoms, cell with vacuum): from 45 s (9 k-points, bands at 14 k-points) to 4.8 min (9 k-points, bands at 16 k-points) on 16 vCPUs, summing to 7.9 min.", "r²SCAN single point with band energies, 2 runs (36 atoms, bands at 1 k-point): 22 s (24 k-points) and 25 s (3×3×3 k-mesh) on 4 vCPUs (Intel Xeon).", "HSE06 single point with band energies (36 atoms, 24 k-points, bands at 2 k-points): 34 s on 32 vCPUs (AMD EPYC).", "HSE06 single point, 3 runs (72 atoms, 4 k-points, cell with vacuum): 86 s to 3.1 min each on 16 vCPUs (Intel Xeon), summing to 7.3 min.", "Together these used 12 vCPU-hours.", "These runs were for 3 cuts of its faces together."]}}